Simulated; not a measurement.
{"formula": "V4O7", "space_group": "P-1", "property": "sound speeds, the Debye temperature, and rough estimates of the thermal conductivity", "method": {"name": "Christoffel's equation for sound, starting from the crystal as relaxed in r²SCAN+rVV10", "program": "dft", "run_in": "r²SCAN+rVV10", "by_quantity": ["Debye temperature, longitudinal speed of sound, transverse speed of sound: r²SCAN+rVV10, from the elastic constants"], "in_general": "The elastic constants, from strained cells in the ground state's own method, give the speeds and the Debye temperature. Cahill's model gives the conductivity of a glass, and Slack's formula a rough one for the crystal, with no scattering calculated and the anharmonicity guessed from Poisson's ratio. In our test on 51 measured crystals, with r²SCAN's elastic constants, Slack's was typically off by a factor of 2.6, either way. The ground state's own program gives the stresses. Our own scripts fit the elastic constants to them, and apply the published formulas.", "caveats": ["The ground state's runs didn't search the filling of the open d or f shell, so a state of lower energy, perhaps with a gap, may have been missed."]}, "caution": "Some of these results are doubtful; see the notes after them.", "values": {"longitudinal_sound_speed_of_a_polycrystal_in_km/s": 8.39, "shear_sound_speed_of_a_polycrystal_in_km/s": 4.29, "Debye_mean_of_the_sound_speeds_in_km/s": 4.78, "highest_sound_speed_in_any_direction_in_km/s": 8.85, "lowest_sound_speed_in_any_direction_in_km/s": 3.53, "acoustic_impedance_of_a_polycrystal_in_MRayl": 40.3, "Debye_temperature_from_the_elastic_constants_in_K": 662, "least_lattice_thermal_conductivity_at_300_K_by_Cahill's_model_in_W/(m_K)": 1.48, "lattice_thermal_conductivity_at_300_K_by_Slack's_formula_in_W/(m_K)": null}, "structure": {"cell": {"a": 5.528, "b": 6.75, "c": 6.952, "alpha": 64.44, "beta": 70.34, "gamma": 75.22}, "sites": [["V", "2i", 0.1912, 0.0976, 0.2555], ["V", "2i", 0.1852, 0.0932, 0.7588], ["V", "2i", 0.2814, 0.6263, 0.5866], ["V", "2i", 0.2858, 0.6235, 0.0849], ["O", "2i", 0.0253, 0.1727, 0.0199], ["O", "2i", 0.0832, 0.3875, 0.2582], ["O", "2i", 0.1739, 0.7761, 0.2975], ["O", "2i", 0.2048, 0.9456, 0.5649], ["O", "2i", 0.3534, 0.3322, 0.591], ["O", "2i", 0.401, 0.5321, 0.8389], ["O", "2i", 0.4737, 0.8956, 0.863]], "relaxed_in": "r²SCAN+rVV10", "starting_structure": "a measured one from the Crystallography Open Database"}, "notes_on_the_results": {"notes": ["Sound, from the elastic constants by the DFT code's r²SCAN+rVV10: in a polycrystal 8.39 km/s lengthwise and 4.29 in shear, from a bulk modulus of 220 GPa, a shear modulus of 88.1 GPa and a density of 4.80 g/cm³. Its acoustic impedance is 40.3 MRayl.", "The three waves' speeds in km/s are 7.81, 4.85 and 4.23 along a; 8.40, 4.44 and 4.15 along b; 8.76, 4.50 and 3.70 along c. Over all directions they range from 3.53 to 8.85.", "Debye temperature: 662 K, from a mean speed of 4.78 km/s, which is over the single crystal's directions and weights the slowest waves most.", "Cahill's model gives 1.48 W/(m K) at 300 K for the conductivity that its lattice would have as a glass, which is roughly the least that it could have.", "In r²SCAN+rVV10 it is a metal, whose electrons carry and scatter heat, so Slack's estimate is left out.", "A strain moves atoms by up to 0.07 Å, so a constant may depend on the strain's size."]}, "run_times": {"this_calculation": ["r²SCAN+rVV10 relaxation in a fixed cell for the elastic constants, 13 runs (22 atoms, 576 k-points, spin-polarised): from 8.8 min (7 steps) to 60 min (20 steps) on 16 vCPUs, summing to 4.1 h.", "r²SCAN+rVV10 single point for the elastic constants (22 atoms, 576 k-points, spin-polarised): 3.6 min on 16 vCPUs (AMD EPYC).", "Together these used 67 vCPU-hours."]}}